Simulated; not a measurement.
{"step": "the N vacancy + H₂ → 2 H on its cations, in a cell of charge +1", "site": "a vacancy of N", "place": "1.2 Å into the amorphous Si₃N₄ from interface 1, the metal face, (0001), of Al₀.₂₅Ga₀.₇₅N under Si₃N₄", "stack": "Si₃N₄ on the polar faces of Al₀.₂₅Ga₀.₇₅N", "series": ["the reactions of one N vacancy (at N253, a vacancy of N) in a stack of Si₃N₄ on the polar faces of Al₀.₂₅Ga₀.₇₅N, by the reagent", "the step the N vacancy + H₂ → 2 H on its cations, in a cell of charge +1, at the N vacancy of amorphous Si₃N₄ in a stack of Si₃N₄ on the polar faces of Al₀.₂₅Ga₀.₇₅N, by its depth at interface 1, the metal face, (0001), of Al₀.₂₅Ga₀.₇₅N under Si₃N₄", "the N vacancy + H₂ → 2 H on its cations, in a cell of charge +1, at the vacancy that N253 leaves in a stack of Si₃N₄ on the polar faces of Al₀.₂₅Ga₀.₇₅N, and in stacks of the same bonding, by the channel's share of Al"], "model": "The clean cell has 292 atoms and is 11.5 × 11.5 Å in the plane. It repeats 12 Å of Al₀.₂₅Ga₀.₇₅N and 11 Å of amorphous Si₃N₄, with no vacuum. In the plane the Al₀.₂₅Ga₀.₇₅N has r²SCAN's lattice constant of GaN (a = 3.184 Å). About a quarter of each plane's cations are Al, at random, but its band edges are an ordered alloy's. The film is one small network of about 3.0 g/cm³, which stands in for the glass. 10% of its atoms are H, which its band edges and permittivity leave out. Interface 1 has ten Ga–N and three Al–N bonds to the film. Interface 2 has seven N–Si bonds to the film, with three threefold N atoms left unbonded to it. Both faces' bonding was chosen by counting electrons, to fill every bond and to offset the crystal's polarisation. In r²SCAN the highest filled level, which lies mostly on N in the film, is 0.5 eV over the channel's valence edge. The cell has one twofold N atom, five fourfold N atoms and one fivefold Si atom. The cell has the bonds of a model of Si₃N₄ on the polar faces of GaN. That is one of 48 networks that were annealed by switching bonds under a model of springs, with 21 H atoms on chosen sorts of site. The learned potential PET-MAD relaxed the lowest, and r²SCAN chose among eight for a low energy, a clean gap, a small field in the channel and a usual density. The cell was aged until 47 anneals and pushes with PET-MAD proposed nothing that r²SCAN put 0.01 eV lower. r²SCAN then relaxed its atoms and its period. A real interface has many local structures, and this is only one.", "method": "Plane-wave PAW DFT in our DFT code, with waves that fade out about a cutoff of 510 eV and end at 561, the one k-point (¼, ¼, ¼) and 0.01 eV of Gaussian smearing. A model of springs sketched routes for this step, with its possible partners and the sides from which they meet. PET-MAD and another learned potential followed those, and proposed 4 routes. The meta-GGA r²SCAN took a single point at each one's top, and relaxed the ends of the lowest 2, with all atoms free in a fixed lattice. It ran a climbing-image nudged elastic band of five inner images on 2 of them, and the one with about the lowest top is given, with a preference for the named bonds and for low ends. The screened hybrid HSE06 then relaxed that route's ends and band again. The values in the double range-separated hybrid HISS are single points on HSE06's structures. A charge's periodic images are removed by this study's own solution of Komsa and Pasquarello's model for layered dielectrics. A band edge is the bulk's in the same functional, lined up by the potential in its layer. Every functional's start, top and end were solved with a search for lower electronic states. This is one step at one site of one model, and another mechanism can be lower. The energies have no vibrations, tunnelling or temperature.", "known_errors": "Against 10 measured activation energies of H₂'s reaction with dangling bonds and of the H's loss, with zero-point terms, HSE06 was 0.35 eV off on average (16% of their size). That missed our marks, but beat predicting no change between like cases. The others' mean misses were: HISS 0.36 eV (17%), r²SCAN 0.39 eV (18%). At the Si and Ge of a channel, its barriers counted from H₂ in the gas were on average 0.33 eV too low (21%), and its energies to free an H atom 0.48 eV too high (18%). Some of the measured barriers count from H₂ dissolved in the oxide, which could move that first error by 0.1 eV (6%) either way. Those are all in Si, SiGe, SiC or SiO₂, and no other material's, passivant's or step's energy was checked. In 162 cases drawn at random, a wider search from another seed found a top over 0.1 eV lower in r²SCAN for 11, by up to 1.05 eV (65% of its barrier). In 124 cases, VASP's r²SCAN barrier on the same structures differed by 0.01 eV on average (0.9%).", "conventions": "The reaction energy is the end's less the start's. Each is this route's own local minimum, with the reactants or the products side by side, and their lowest form can lie well under it. Atoms keep their numbers in the clean stack, but for added ones and the site's own H, which follow those, and z runs across the layers. Each near atom is given in one periodic image, so a bond may cross the cell's edge. An IAO charge is an atom's charge in our DFT code's intrinsic atomic orbitals. This thin cell's gap is wider than the bulk's, so it can hold a carrier on atoms that it would leave in a thick layer.", "bonds_in_HSE06": {"broken": ["H293–H294"], "formed": ["Si198–H294", "Si211–H293"]}, "barrier_eV": {"HSE06": 0.5, "HISS": 0.49, "r²SCAN": 0.53}, "reverse_barrier_eV": {"HSE06": 2.31, "HISS": 2.55, "r²SCAN": 2.28}, "reaction_energy_eV": {"HSE06": -1.81, "HISS": -2.07, "r²SCAN": -1.75}, "agreement_of_the_functionals": {"spread_of_the_barrier": "0.04 eV, or 8% of HSE06's barrier", "all_give_the_reaction_energy_one_sign": true}, "paths": {"HSE06": {"distance_along_it_angstrom": [0.0, 0.73, 1.6, 2.45, 3.12, 4.16, 5.69], "uncorrected_energy_eV": [0.0, 0.06, 0.0, 0.03, 0.06, 0.5, -1.8], "lengths_angstrom": {"Ga149–H293": [2.42, 2.54, 3.05, 2.86, 2.38, 2.05, 2.26], "Si198–H294": [2.74, 2.52, 2.52, 2.28, 2.26, 1.76, 1.51], "Si211–H293": [3.1, 3.13, 3.13, 3.11, 2.91, 2.29, 1.47], "H293–H294": [0.75, 0.74, 0.75, 0.75, 0.75, 0.87, 1.73]}}, "r²SCAN": {"distance_along_it_angstrom": [0.0, 0.83, 1.87, 2.72, 3.76, 4.69, 5.55], "uncorrected_energy_eV": [0.0, 0.07, 0.02, 0.07, 0.53, -1.22, -1.74], "lengths_angstrom": {"Ga149–H293": [2.4, 2.64, 2.95, 2.37, 2.03, 2.05, 2.24], "Si198–H294": [2.75, 2.43, 2.33, 2.29, 1.76, 1.5, 1.51], "Si211–H293": [3.12, 3.18, 3.13, 2.92, 2.31, 1.58, 1.47], "H293–H294": [0.74, 0.74, 0.74, 0.75, 0.88, 1.61, 1.74]}}}, "hydrogen's_vibrations_in_r²SCAN": {"moving_atoms_with_all_others_held": ["H293", "H294"], "harmonic_modes_per_cm": {"start": [295, 455, 524, 701, 907, 4240], "top": ["652i", 667, 935, 1123, 1302, 2452], "end": [746, 837, 953, 1063, 1989, 2321]}, "zero_point_energy_to_add_eV": {"barrier": {"H": -0.04, "D": -0.028}, "reverse_barrier": {"H": -0.089, "D": -0.063}, "reaction_energy": {"H": 0.049, "D": 0.035}}}, "rates": {"about": "Estimates as (kT/h) exp(−barrier/kT), with any zero-point term above, and with no entropy or tunnelling. They are for atoms that already lie as at that end, so the supply of a reactant isn't in them. A barrier under 0.15 eV has none, nor has a path with no top between its ends, or an end that is held or that lies over a dip. The isotope ratio is from the harmonic partition functions of the modes above. An error of 0.1 eV is a factor of 18 at 125 °C, and of 6 at 400 °C.", "forward at 125 °C": {"log10_per_second": {"HSE06": 7.1, "HISS": 7.2, "r²SCAN": 6.7}, "spread_in_decades": 0.5, "rate_over_that_with_D_for_every_moving_H": 2.2}, "forward at 400 °C": {"log10_per_second": {"HSE06": 9.7, "HISS": 9.8, "r²SCAN": 9.5}, "spread_in_decades": 0.3, "rate_over_that_with_D_for_every_moving_H": 2.0}, "reverse at 125 °C": {"log10_per_second": {"HSE06": -15.2, "HISS": -18.2, "r²SCAN": -14.8}, "spread_in_decades": 3.4, "rate_over_that_with_D_for_every_moving_H": 2.2}, "reverse at 400 °C": {"log10_per_second": {"HSE06": -3.5, "HISS": -5.3, "r²SCAN": -3.3}, "spread_in_decades": 2.0, "rate_over_that_with_D_for_every_moving_H": 1.7}}, "electrons_in_HSE06": {"gap of Al₀.₂₅Ga₀.₇₅N, eV": 3.72, "start": {"iao_charges": {"H293": -0.07, "H294": 0.07, "Si211": 1.17, "Si198": 1.26, "Ga149": 0.6}, "localised orbitals over the valence edge of Al₀.₂₅Ga₀.₇₅N": [{"eV": 3.59, "spin": "both", "filling": 0.0, "largest_shares": {"Si198": 0.21, "Si211": 0.2, "H293": 0.07, "N276": 0.07}}]}, "top": {"iao_charges": {"H293": 0.07, "H294": -0.05, "Si211": 1.02, "Si198": 1.43, "Ga149": 0.64}, "localised orbitals over the valence edge of Al₀.₂₅Ga₀.₇₅N": [{"eV": 0.52, "spin": "both", "filling": 1.0, "largest_shares": {"N276": 0.19, "Si211": 0.15, "H293": 0.12, "H294": 0.08}}, {"eV": 4.59, "spin": "both", "filling": 0.0, "largest_shares": {"Ga149": 0.09, "Si211": 0.08, "H293": 0.07, "Si201": 0.07}}]}, "end": {"iao_charges": {"H293": -0.19, "H294": -0.2, "Si211": 1.29, "Si198": 1.33, "Ga149": 0.87}, "localised orbitals over the valence edge of Al₀.₂₅Ga₀.₇₅N": [{"eV": 4.62, "spin": "both", "filling": 0.0, "largest_shares": {"Ga149": 0.12, "Si201": 0.08, "H293": 0.06, "H294": 0.05}}]}}, "ends_in_HSE06": {"start": [{"atom": "H293", "bonds_angstrom": {"H294": 0.747}}, {"atom": "H294", "bonds_angstrom": {"H293": 0.747}}, {"atom": "Si211", "bonds_angstrom": {"N276": 1.716, "N275": 1.755, "N151": 1.794}, "bond_angles_degrees": [109.9, 109.9, 114.6]}, {"atom": "Si198", "bonds_angstrom": {"N243": 1.699, "N238": 1.722, "N262": 1.75}, "bond_angles_degrees": [102.9, 107.1, 126.5]}, {"atom": "Ga149", "bonds_angstrom": {"N133": 1.95, "N123": 1.956, "N135": 1.961}, "bond_angles_degrees": [109.4, 110.2, 110.7]}], "end": [{"atom": "H293", "bonds_angstrom": {"Si211": 1.468}}, {"atom": "H294", "bonds_angstrom": {"Si198": 1.506}}, {"atom": "Si211", "bonds_angstrom": {"H293": 1.468, "N276": 1.702, "N275": 1.741, "N151": 1.807}, "bond_angles_degrees": [102.7, 103.0, 105.1, 109.8, 110.8, 123.1]}, {"atom": "Si198", "bonds_angstrom": {"H294": 1.506, "N238": 1.696, "N243": 1.709, "N262": 1.753}, "bond_angles_degrees": [95.6, 105.2, 109.3, 110.7, 114.1, 119.2]}, {"atom": "Ga149", "bonds_angstrom": {"N133": 1.902, "N135": 1.907, "N123": 1.926}, "bond_angles_degrees": [114.9, 115.2, 117.9]}]}, "near_atoms_in_HSE06_angstrom": {"start": {"H294": [0.93, 0.71, 0.62], "H293": [0.69, 0.48, -0.04], "Si198": [-0.65, -1.52, 0.42], "N238": [-2.01, -0.61, -0.13], "H156": [0.31, 2.23, 0.8], "N262": [-0.47, -0.97, 2.07], "Ga149": [1.12, -1.06, -1.86], "N155": [-0.44, 2.69, 0.25], "Ga150": [0.14, 2.14, -1.81], "Ga147": [-2.0, -0.29, -2.02], "N135": [1.56, 0.81, -2.28], "N133": [-0.62, -1.52, -2.6], "N243": [-0.88, -3.12, -0.09], "N242": [1.72, 1.79, 1.99], "Si211": [2.31, -2.11, 0.51], "Si202": [-1.93, -0.25, 2.7], "N275": [2.1, -2.07, 2.25], "Si200": [-3.51, -1.26, 0.47], "Ga146": [-1.12, -3.3, -2.02], "Si229": [3.42, 1.75, 1.57], "N151": [1.82, -3.71, -0.13], "Si208": [0.19, -4.33, 0.36], "N123": [2.48, -2.27, -2.59], "N276": [3.9, -1.73, -0.02], "Ga120": [1.58, 0.78, -4.35], "Ga118": [-0.65, -1.53, -4.54], "Si218": [4.89, -0.52, 0.76], "Al141": [4.19, -1.82, -1.91], "H152": [2.48, -4.37, 0.32], "N104": [1.13, -0.99, -5.08], "Si206": [2.99, -3.12, 3.43], "Ga108": [2.46, -2.29, -4.53]}, "top, those over 0.1 Å from the start": {"H294": [0.0, 0.0, 0.0], "H293": [0.69, -0.53, -0.03], "Si198": [-0.87, -1.44, 0.5], "N238": [-2.18, -0.6, -0.13], "Ga149": [1.27, -1.07, -1.92], "N243": [-0.74, -2.98, -0.11], "Si211": [2.35, -2.04, 0.43], "Si200": [-3.63, -1.27, 0.5], "N123": [2.57, -2.3, -2.64], "N276": [4.0, -1.79, -0.03]}, "end, those over 0.1 Å from the start": {"H294": [0.18, -0.42, -0.4], "H293": [1.69, -1.15, 0.04], "Si198": [-0.75, -1.32, 0.37], "N238": [-2.18, -0.57, -0.14], "Ga149": [1.09, -0.97, -2.13], "N243": [-0.7, -2.96, -0.14], "Si211": [2.56, -2.18, 0.62], "N275": [2.17, -2.12, 2.31], "N151": [1.92, -3.71, -0.11], "N276": [4.11, -1.83, 0.01]}}, "other_routes_in_r²SCAN": ["It came to the given one's energies again."], "run_times": ["r²SCAN relaxation in our DFT code (292 atoms): 58 s on 16 vCPUs (AMD EPYC).", "r²SCAN single point with a search for lower states in our DFT code, 4 runs (292 to 293 atoms): 137 to 461 s each on 16 vCPUs (AMD EPYC, AMD EPYC 9755, Intel Xeon 6975P-C).", "sketches of the reaction's routes from a model of springs: 4 s on 2 vCPUs (Intel Xeon).", "searches for saddles and their ends with a learned potential, and not DFT (293 atoms): 32 s on one shared H100.", "r²SCAN single point in our DFT code, 4 runs (293 atoms): 40 to 60 s each on 16 vCPUs (AMD EPYC, Intel Xeon 6975P-C).", "r²SCAN relaxation of a reaction's end in our DFT code, 4 runs (293 atoms): 141 to 323 s each on 16 vCPUs (Intel Xeon, Intel Xeon 6975P-C).", "search of the reaction's routes with the learned potential PET-MAD (293 atoms): 1,782 s on 16 vCPUs (AMD EPYC).", "r²SCAN elastic band in our DFT code, 2 runs (293 atoms): 1,835 to 1,915 s each on 16 vCPUs (AMD EPYC 9755, Intel Xeon 6975P-C).", "HSE06 relaxation in our DFT code (292 atoms): 342 s on 16 vCPUs (AMD EPYC).", "HSE06 single point with a search for lower states in our DFT code (292 atoms): 37 s on one H200.", "HSE06 relaxation of a reaction's end in our DFT code, 2 runs (293 atoms): 295 to 637 s each on 16 vCPUs (AMD EPYC, Intel Xeon).", "HSE06 elastic band in our DFT code (293 atoms): 4,936 s on 32 vCPUs (Intel Xeon).", "HSE06 single point with a search for lower states in our DFT code, 3 runs (293 atoms): 814 to 1,301 s each on 32 vCPUs (AMD EPYC 9755, Intel Xeon).", "HISS single point with a search for lower states in our DFT code, 3 runs (293 atoms): 951 to 1,617 s each on 32 vCPUs (AMD EPYC 9755, Intel Xeon).", "HISS single point with a search for lower states in our DFT code (292 atoms): 59 s on one H200.", "r²SCAN displacements of hydrogen in our DFT code, 3 runs (293 atoms): 519 to 1,225 s each on 16 vCPUs (AMD EPYC 9755, Intel Xeon, Intel Xeon 6975P-C)."]}